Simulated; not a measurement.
{"formula": "Pt3Zn", "space_group": "Pm-3m", "property": "shifts of the vibrations at Γ with pressure", "method": {"name": "harmonic modes at Γ, from force constants by perturbation theory in r²SCAN, in cells with 2% less and more volume, with the shape and atoms relaxed", "program": "The DFT code, with our own scripts for the modes and their slopes", "known_error": "In our only test on a metal, Sb, the slope was nearly twice the measured one, while in 14 insulators without moments, half of 62 measured slopes, all under 10 cm⁻¹ per GPa, were met within 0.4."}, "notes": ["A Grüneisen parameter is −d ln ν/d ln V, and a slope is that times the frequency over the bulk modulus, both at zero pressure and 0 K.", "In our tests, two codes' Grüneisen parameters differed by up to 0.15 for lines above 170 cm⁻¹, and mostly by up to 0.4 for those from 90 to 150, and none under 90 was compared. For a line near 90 cm⁻¹ that pressure softens fast, they were −5.9 and −4.4.", "In our tests on 20 non-magnetic metals in r²SCAN, 1.5 times the k-points along each axis changed the highest line's Grüneisen parameter by 3% or less in 18, and by 10 and 14% in the other two.", "The k-points can move a metal's low modes far: in our tests a denser mesh raised one by half in one metal, and made a large imaginary one real in another.", "The values leave out spin–orbit coupling."], "caution": "Some of these results are doubtful; see the notes after them.", "structure": {"cell": {"a": 3.895}, "sites": [["Pt", "3c", 0, 0.5, 0.5], ["Zn", "1a", 0, 0, 0]], "relaxed_in": "r²SCAN", "starting_structure": "a measured one from the Crystallography Open Database"}, "values": {"highest_mode_slope_cm-1_per_GPa": 2.2, "highest_mode_gruneisen_parameter": 2.63, "least_gruneisen_parameter_of_modes_from_50_cm-1": 2.63, "modes": [{"frequency_cm-1": 109, "symmetry": "T2u", "allowed_in": "neither Raman nor infrared", "gruneisen_parameter": 2.8, "slope_cm-1_per_GPa": 1.3, "kinetic_energy_and_motion": "Pt 100%"}, {"frequency_cm-1": 131, "symmetry": "T1u", "allowed_in": "infrared", "gruneisen_parameter": 3.2, "slope_cm-1_per_GPa": 1.8, "kinetic_energy_and_motion": "Zn 70%, Pt 30%"}, {"frequency_cm-1": 194, "symmetry": "T1u", "allowed_in": "infrared", "gruneisen_parameter": 2.63, "slope_cm-1_per_GPa": 2.2, "kinetic_energy_and_motion": "Pt 80%, Zn 20%"}], "bulk_modulus_GPa": 236}, "ground_state": {"method": "r²SCAN", "program": "dft", "energy_above_hull_meV_per_atom": 0, "magnetic_order": "none"}, "notes_on_the_results": {"notes": ["If it's really a metal, free electrons largely hide the infrared lines.", "A separate calculation of its harmonic spectrum, by frozen waves, found no imaginary mode at its own wavevectors."]}, "run_times": {"this_property": ["r²SCAN relaxation in a fixed cell, 3 runs (4 atoms, 3,456 k-points, 1 step): 11 to 12 s each on 4 vCPUs (AMD EPYC), summing to 34 s.", "r²SCAN DFPT Γ-point phonons with their ground state, 3 runs (4 atoms, 3,456 k-points): 2.6 to 2.9 min each on 16 vCPUs (AMD EPYC), summing to 8.3 min.", "Together these used 2.3 vCPU-hours."]}}